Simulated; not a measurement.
{"formula": "Si2(CN2)N2", "space_group": "Aea2", "property": "point defect", "of": {"defect": "interstitial Ta"}, "method": {"name": "HSE06 supercell at one k-point, with the atoms relaxed from where r²SCAN left them after a search in PBEsol, and corrected for its size, with r²SCAN's changes of energy in a larger supercell of 168 atoms", "program": "VASP 6.6.1, with our DFT code for the band gap and the permittivities, and pydefect 0.10.1 for the correction", "known_error": "Twelve levels of V to Ni in five semiconductors, none an oxide or halide, lay 0.2 eV too near the valence band on average and up to 0.75; it binds localised holes less deeply than our study in r²SCAN, by up to 2 eV in the widest gaps; those tests had no larger supercell, no relaxation in the hybrid and no 4d or 5d guest. This method failed a later check on impurities of many sorts, though it would have passed without the cases in Ge. It missed 11 of 52 measured levels, and we allowed at most a fifth. With each missed one put at a band edge, it was off by 17% of the gap on average, and a guess of mid-gap by 24%. That leaves out 54 more, which it hadn't settled or hadn't been run for. Of the 33 in hosts other than Ge it missed 2, and was off by 9%, against that guess's 24%."}, "notes": ["Charges from +5 to −3 were calculated, in a supercell of 84 atoms whose images lie 10.9 Å apart. There, at one mean-value k-point, away from Γ, VASP relaxed 50 defect structures with PBEsol, and then, with r²SCAN, the best at each charge that the defect held. A relaxation stops, often at its first step in the second functional, once it is predicted to gain under 4 meV more in the first or 8 meV in the second, and that gain is counted. One that runs out of steps may have up to 50 meV left. The size correction (after Kumagai and Oba) uses a static permittivity of 4.9 to 8.8 by axis.", "VASP then relaxed the perfect cell and ten of the defect's structures in HSE06, on the same lattice. The perfect cell's atoms moved by up to 0.02 Å, which gained 0.03 eV, and the defect's structures were given the same moves beforehand. The valence-band top is the perfect cell's highest level, moved by r²SCAN's step from its k-point to the true top. The gap of 5.79 eV is HSE06's by our DFT code on r²SCAN's structure, plus the 0.02 eV by which relaxing widened it at the cell's k-point.", "Each charge's spin was chosen at a k-point that splits degenerate levels, and in PBEsol unless another came close there, so a higher one may be the true one. Only its likeliest places were calculated, so a lower one may have been missed. Only the nearest neighbours are listed, so longer bonds may be left out.", "Spin–orbit coupling is left out, though it is strong in the 5d shell of Ta, so any level or spin that involves that shell is less sure.", "The remaining notes are on the crystal's structure and ground state.", "The gap in r²SCAN is typically 20 to 30% too narrow, by our tests."], "caution": "Some of these results are doubtful; see the notes after them.", "values": {"host_band_gap_eV": 5.79, "stable_charges": [4, 3, 2, 1, 0, -1, -3], "transition_levels": [{"charges": "+4/+3", "above_valence_band_eV": 0.05, "below_conduction_band_eV": 5.74}, {"charges": "+3/+2", "above_valence_band_eV": 0.52, "below_conduction_band_eV": 5.27}, {"charges": "+2/+1", "above_valence_band_eV": 1.45, "below_conduction_band_eV": 4.34}, {"charges": "+1/0", "above_valence_band_eV": 2.57, "below_conduction_band_eV": 3.22}, {"charges": "0/-1", "above_valence_band_eV": 2.78, "below_conduction_band_eV": 3.01}, {"charges": "-1/-3", "above_valence_band_eV": 5.49, "below_conduction_band_eV": 0.3}], "capture_of_a_carrier": {"charge_before": 0, "captures": "electron", "zero_phonon_line_eV": 3.01, "relaxation_energy_eV": 1.11, "mean_phonon_energy_meV": 89, "huang_rhys_factor": 12.4, "classical_barrier_to_nonradiative_capture_eV": 0.82, "emission_peak_if_radiative_eV": 1.91, "emission_width_at_300_K_eV": 0.76}}, "structure": {"cell": {"a": 5.469, "b": 13.925, "c": 4.85}, "sites": [["Si", "8b", 0.0971, 0.2023, 0], ["C", "4a", 0, 0, 0.0489], ["N", "8b", 0.0286, 0.0856, 0.0551], ["N", "8b", 0.1257, 0.2281, 0.6543]], "relaxed_in": "r²SCAN", "starting_structure": "a calculated one from the Materials Project"}, "ground_state": {"method": "r²SCAN", "program": "our DFT code", "energy_above_hull_meV_per_atom": 85, "magnetic_order": "none"}, "notes_on_the_results": {"notes": ["With r²SCAN, VASP also relaxed the states that are stable or nearly so in a larger supercell, of 168 atoms whose images lie 13.9 Å apart, and corrected them likewise. That changed their energies by +0.06 eV at +4, +0.08 eV at +3, −0.03 eV at +2, −0.04 eV at +1, −0.01 eV at 0, −0.03 eV at −1, −0.09 eV at −2 and −0.12 eV at −3. HSE06 wasn't run in that cell, and its energies at those charges are given the same changes. A still larger cell might move a level by up to as much again, either way.", "As the Fermi level rises through the gap, the defect's charge goes from +4 to +3, then +2, then +1, then 0, then −1, then −3. (+4/+3) lies 0.05 eV above the valence-band top and 5.74 eV below the conduction-band bottom. (+3/+2) lies 0.52 eV above the valence-band top and 5.27 eV below the conduction-band bottom. (+2/+1) lies 1.45 eV above the valence-band top and 4.34 eV below the conduction-band bottom. (+1/0) lies 2.57 eV above the valence-band top and 3.22 eV below the conduction-band bottom. (0/−1) lies 2.78 eV above the valence-band top and 3.01 eV below the conduction-band bottom. (−1/−3) lies 5.49 eV above the valence-band top and 0.30 eV below the conduction-band bottom. It takes more than one electron at once (negative U), and there the charge −2 lies 0.14 eV higher.", "Counting from the valence-band top, the study from r²SCAN's energies, in HSE06's gap of 5.77 eV on r²SCAN's structure, has (+4/+3) at 0.01 eV; (+3/+2) at 0.48 eV; (+2/+1) at 1.41 eV; (+1/0) unsettled at 2.35 eV; (0/−1) at 3.02 eV; (−1/−3) at 5.41 eV. That study's energy at a charge of 0 isn't plain r²SCAN's, whose self-interaction tends to spread a carrier. The trapped hole's energy is taken from its orbital, as calculated in the same structure without that carrier.", "At a charge of +3, it has 5 N at 1.96 to 2.32 Å and 1 C at 2.16 Å. At a charge of +2, with one unpaired electron and 81% of the atoms' spin on one Ta, it has 5 N at 2.03 to 2.28 Å and 1 C at 2.09 Å. At a charge of +4, with one unpaired electron and 82% of the atoms' spin on one Ta, it has 7 N at 2.09 to 2.51 Å, and 2 N atoms have moved 0.6 to 0.8 Å towards it. At a charge of +1, it has 5 N at 2.04 to 2.37 Å and 2 C at 2.10 Å. At a charge of 0, with one unpaired electron and 73% of the atoms' spin on one Ta and one N, it has 5 N at 2.08 to 2.42 Å and 3 C at 2.10 to 2.38 Å.", "The defect's own relaxation in HSE06 gained 0.04 eV at +5, 0.04 eV at +4, 0.04 eV at +3, 0.02 eV at +2, 0.02 eV at +1, 0.05 eV at 0, 0.03 eV at −1, 0.04 eV at −2 and 0.02 eV at −3. With self-interaction taken out, the study in r²SCAN traps a hole 3.02 eV from the valence-band top, at a charge of 0. Methods can differ by half an eV or more on such a carrier, even on one structure.", "At a charge of 0 the defect can capture an electron from the conduction-band bottom, which frees 3.01 eV. The atoms then move, by 1.6 amu^½ Å in mass-weighted distance, and give 1.11 eV to phonons, so the emission peaks at 1.91 eV. Of that relaxation, 0.26 eV is the correction for the cell's size, mostly for the ions' polarisation beyond it. The motion and its forces are only those within the cell. By the forces that set off that motion, the phonons' mean energy is 89 meV, and so the Huang–Rhys factor is 12. That makes the band 0.74 eV wide at half its height in the cold, and 0.76 eV at 300 K. The two states' parabolas cross 0.82 eV up, which is the classical barrier to capture without light. Any error in HSE06's gap passes into these energies. Stiff modes rule the phonons' mean energy, so the Huang–Rhys factor is a lower bound. This isn't the light of a transition within Ta's own d or f shells, which wasn't calculated. In our one test, HSE06 put the emission of C in GaN 0.6 eV too low.", "Where Ta has a partly filled d or f shell, its levels are less sure, since its starting structures and spins come from semilocal functionals, and a hybrid too can misplace such a shell. That near the valence-band top, and at so high a charge, (+4/+3) may not lie in the gap at all, given the error of the correction for the cell's size.", "The charge 0 is stable by only 0.10 eV, which is within this method's error, so it may not be stable at all. In the study in r²SCAN, the last hole at a charge of +4 is bound hardly more deeply, if at all, than one that traps itself in the perfect crystal, which gains 0.30 eV with its self-interaction avoided. So it may belong or pass to the host, and that charge may not be stable. In the study in r²SCAN, the last electron at a charge of −3 is bound hardly more deeply, if at all, than one that traps itself in the perfect crystal, which gains 1.38 eV with its self-interaction avoided. So it may belong or pass to the host, and that charge may not be stable. HSE06 often makes so wide a gap too narrow, by a few tenths of an eV or, in the widest, by over 2 eV, so levels may lie further from one edge or both than is given, and one just inside the true gap may be missed.", "The functionals r²SCAN and HSE06 agree that this defect can turn positive (a donor level) or negative (an acceptor level), and that it is stable at a charge of +4, +3, +2, +1, 0, −1 and −3. A level counts here however deep it is, and needn't dope the crystal. Further charges may be stable in r²SCAN. The defect has no settled list of charges in DD-RSH-CAM. Of the levels that can be compared, (0/−1) differs most: r²SCAN and HSE06 put it 52% and 48% of the way up their gaps, and differ by 4% of the gap. Levels that aren't settled in r²SCAN or DD-RSH-CAM are left out of this comparison, and the functionals may differ more on those. These results aren't independent: each hybrid starts from r²SCAN's structures and spins and tries no other charge, and r²SCAN takes HSE06's band edges.", "Across a series of dopants between the atoms in this crystal, r²SCAN and HSE06 agree on the trend of the levels that both give as values. Among 5 dopants, 22 pairs of those levels have the same charges and lie at least 5% of the gap apart in some functional, and both put 22 of these pairs in the same order. That leaves out any level that one of them doesn't settle, on which they may agree less. DD-RSH-CAM has too few of those levels to be compared."]}, "run_times": {"this_property": ["Our DFT code, r²SCAN single point (14 atoms, 75 k-points): 8 s on 4 vCPUs (AMD EPYC).", "Our DFT code, HSE06 single point with band energies (14 atoms, 36 k-points, bands at 5 k-points): 26 s on 16 vCPUs (AMD EPYC).", "Our DFT code, r²SCAN single point with band energies (14 atoms, 144 k-points, bands at 4 k-points): 12 s on 4 vCPUs (AMD EPYC).", "Our DFT code, r²SCAN DFPT Γ-point phonons, permittivity and Born charges with their ground state (14 atoms, 75 k-points, further k-points of its own for the field's response): 12 s on 16 vCPUs (AMD EPYC).", "pydefect, finite-size charge corrections, 80 runs: 2 to 4 s each on 4 vCPUs, summing to 3.4 min.", "Its runs, timed or not, include those on the perfect crystal, and the semilocal search for the defect's structures."]}}